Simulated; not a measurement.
{"material": "amorphous SiO₂/largely crystalline HfO₂ with an oxide layer of 75% Ga and 25% Ba", "family": "dipole layers between amorphous silica and largely crystalline hafnia", "design": {"dopant": "Ga", "codopant": "Ba", "share": 25}, "added_cations_1e14_per_cm2": {"Ba": 1.81, "Ga": 5.44}, "method": "Learned potentials made this structure. NEP89 quenched the two films, and PET-MAD relaxed them, and then, with every mass set to 25 u, melted the middle of the stack at 5000 K, held it at 3200 K for 4.5 ps, cooled it to 1400 K in 9 ps and then to 100 K, and relaxed it. r²SCAN at 500 eV (PAW, Γ point, dipole correction) then relaxed it for up to 12 steps, towards 0.12 eV/Å. Atoms tagged 0 stayed where the potentials put them, and those tagged 2 moved as one body. The undoped stacks' and crystalline oxides' values were calculated beforehand in the DFT code, with the same PAW files. A threshold shift is the vacuum step of a blank, which is the same stack with a layer of HfO₂, less this stack's.", "check_against_measurements": "This method missed its check: for six elements, differences between mean shifts were 0.32 V off, where 0.25 was allowed and predicting no change gives 0.44. That supports a large change's direction, and not its size. The other quantities are unchecked. No measured shift was compared for Ba. No measured shift was compared for Ga.", "limits": "There is no silicon channel, gate metal or fixed charge, and the layer was put at the interface by hand. The potentials have no explicit long-range electrostatics. PET-MAD's energies favour large dipoles more than r²SCAN's do, so it probably exaggerates differences between layers. The slab's free faces can set its gap. The melt's height is fixed by an assumed volume for each oxide, which the added thickness mostly repeats.", "note": "This is one small glass. Its step scatters from glass to glass by 0.6 to 1.2 V, depending on the layer, so only the mean of many is a prediction. A state's shares are as the DFT code divides it among the atoms, and another division would give other shares.", "zero_of_the_shifts": "The blank only adds HfO₂ to HfO₂, which should shift nothing, yet its vacuum step lies 0.26 ± 0.05 V from that of the stack with no layer, for an unknown cause. So the zero of these shifts is unsure by about that much, and those from the blank were mostly more negative than the measured ones.", "threshold_shift_of_all_cells_V": {"mean": -0.39, "standard_error": 0.079, "cells": 128, "mean_from_the_stack_with_no_layer": -0.126}, "r2SCAN": {"vacuum_step_hafnia_less_silica_eV": -1.935, "slab_gap_eV": 3.947, "highest_filled_state_shares": {"O": 0.95, "Si": 0.03, "Hf": 0.01, "Ga": 0.01, "Ba": 0.0}, "lowest_empty_state_shares": {"O": 0.52, "Si": 0.01, "Hf": 0.22, "Ga": 0.23, "Ba": 0.02}, "threshold_shift_V": 0.105, "largest_force_left_eV_per_angstrom": 0.09, "dopants": {"Ba": {"effective_coordination_number": 6.68, "oxygen_bond_angstrom": 2.84, "share_of_its_oxygens_on_Si": 0.4, "share_of_its_oxygens_on_Hf": 0.6}, "Ga": {"effective_coordination_number": 4.15, "oxygen_bond_angstrom": 1.867, "share_of_its_oxygens_on_Si": 0.5, "share_of_its_oxygens_on_Hf": 0.62}}, "Si_O_Si_bridges": 41, "oxygens_on_one_Si": 14, "O_O_bonds": 0}, "structure_from_the_learned_potentials": {"cell_angstrom": [10.5, 10.5, 29.0], "elements": "O O Si O O Si O O O O Si Si O Si O O Si Si Si O Si O O O Si Si O O O O Si Si O O O O Si O O O O O Si O Si Si O Si O O O O Si O O O O O O O O Si O Si Si Si O O Si O O O O O Hf O O O O O O Hf Hf Hf Hf O Hf Hf O O O O O O O Hf O Hf O O O O O O Hf O Hf Hf O O Hf O Hf O O O O O Hf Hf Hf O O Hf O O O Hf O O O Hf Hf O O Hf O O O O Hf Hf O O Ga O Ba O O O Ga Ga Ga O Ga O Ga O O O O O Ba", "tags": "1001110011011110011100101001010001101000000101000011000101100111111101012112212121111221111122222121122112221122212211111111222211122122121122221111111111111111111", "positions_angstrom": [[10.207, 6.73, 13.469], [4.109, 6.675, 7.514], [1.584, 4.051, 8.037], [7.925, 8.063, 13.685], [7.421, 7.724, 18.926], [0.904, 5.682, 13.322], [2.352, 7.379, 5.76], [8.678, 5.124, 7.654], [4.109, 1.538, 10.45], [8.811, 3.577, 9.759], [1.629, 8.667, 6.481], [0.043, 7.833, 16.498], [7.166, 6.373, 11.398], [1.333, 9.034, 9.588], [4.71, 6.85, 10.662], [1.655, 8.47, 8.107], [7.398, 9.168, 8.57], [2.168, 7.982, 12.308], [9.135, 10.034, 10.711], [9.116, 0.772, 17.947], [3.836, 0.393, 6.339], [2.869, 3.189, 7.569], [0.731, 4.853, 11.952], [0.127, 3.354, 7.873], [1.483, 3.685, 11.15], [7.943, 5.652, 6.29], [7.91, 9.407, 5.47], [10.3, 9.403, 9.786], [6.96, 10.434, 7.65], [1.71, 7.94, 10.744], [5.672, 6.67, 7.933], [6.789, 10.482, 6.029], [5.194, 10.15, 5.789], [2.181, 10.406, 9.758], [3.642, 8.637, 12.307], [5.534, 3.272, 6.695], [6.891, 7.312, 12.731], [0.074, 8.82, 5.993], [6.182, 8.06, 8.629], [6.534, 6.389, 6.602], [7.602, 4.289, 5.418], [2.514, 9.981, 6.087], [3.943, 3.288, 6.339], [4.595, 9.515, 10.009], [9.007, 8.393, 6.196], [4.754, 8.392, 11.147], [3.984, 0.674, 7.944], [2.973, 6.073, 6.508], [8.116, 2.613, 7.32], [3.692, 1.853, 5.585], [0.371, 2.5, 11.134], [1.808, 4.202, 9.651], [9.042, 3.619, 8.168], [3.614, 4.779, 5.685], [7.008, 1.477, 5.384], [3.317, 0.771, 12.949], [8.846, 6.849, 5.643], [1.043, 4.684, 14.588], [8.357, 2.812, 12.22], [8.65, 8.45, 7.794], [5.913, 5.393, 8.902], [3.728, 0.301, 9.499], [9.348, 9.798, 12.266], [9.261, 2.523, 10.921], [3.875, 1.96, 12.008], [5.895, 5.701, 10.535], [9.872, 6.354, 16.319], [2.816, 3.196, 11.963], [7.038, 2.917, 6.154], [7.759, 9.411, 10.099], [1.665, 5.462, 7.259], [6.082, 8.61, 12.062], [0.295, 6.11, 23.609], [8.094, 0.928, 15.028], [0.691, 4.325, 19.354], [7.936, 7.851, 21.6], [5.215, 0.856, 21.795], [4.886, 6.165, 19.981], [7.98, 2.599, 23.555], [1.812, 6.214, 19.296], [0.29, 2.61, 23.614], [3.156, 6.001, 17.503], [0.687, 7.813, 19.765], [8.443, 6.22, 18.069], [5.497, 4.205, 19.574], [0.288, 9.613, 23.616], [6.688, 4.35, 23.182], [5.477, 8.02, 19.441], [4.097, 5.547, 15.811], [9.635, 2.623, 19.868], [1.585, 4.637, 17.322], [1.507, 2.535, 19.047], [7.936, 4.348, 21.597], [7.98, 9.596, 23.561], [5.215, 4.356, 21.792], [1.438, 7.861, 23.186], [10.465, 0.858, 21.798], [2.824, 9.581, 17.397], [2.686, 7.867, 21.599], [1.097, 0.471, 17.252], [9.829, 8.168, 17.973], [7.936, 0.848, 21.602], [5.215, 7.859, 21.794], [0.863, 1.114, 14.607], [9.969, 0.696, 15.862], [10.463, 7.86, 21.799], [4.1, 2.606, 22.081], [6.686, 7.851, 23.185], [2.267, 6.562, 13.049], [7.042, 3.356, 16.628], [1.436, 0.86, 23.189], [7.985, 6.095, 23.555], [9.351, 2.605, 22.084], [4.102, 7.907, 17.902], [5.539, 2.604, 23.609], [2.731, 9.612, 23.56], [4.289, 2.61, 20.044], [3.167, 9.997, 15.479], [6.012, 5.368, 15.348], [5.182, 0.869, 19.448], [8.232, 2.888, 18.237], [4.246, 4.45, 18.1], [7.117, 6.328, 16.583], [0.419, 0.847, 19.19], [2.686, 4.359, 21.596], [2.736, 6.111, 23.55], [2.733, 2.614, 23.558], [9.353, 6.105, 22.083], [9.778, 6.212, 19.905], [4.358, 9.57, 20.046], [6.623, 2.325, 19.227], [9.349, 9.608, 22.087], [6.684, 0.851, 23.186], [1.64, 9.514, 19.205], [5.542, 6.104, 23.606], [4.103, 6.107, 22.078], [7.333, 4.751, 18.894], [10.465, 4.355, 21.798], [1.645, 7.77, 16.787], [9.675, 9.623, 20.01], [1.44, 4.358, 23.184], [4.098, 9.608, 22.085], [5.538, 9.604, 23.613], [2.686, 0.865, 21.603], [0.099, 4.581, 16.141], [1.256, 9.008, 13.203], [2.862, 2.542, 16.417], [5.341, 2.119, 12.737], [8.937, 1.076, 10.317], [9.677, 4.433, 17.98], [8.315, 9.482, 18.784], [7.929, 2.749, 15.132], [2.11, 10.444, 14.011], [6.579, 10.0, 18.868], [6.642, 3.388, 12.372], [6.948, 3.949, 14.134], [9.726, 8.477, 13.481], [10.06, 9.018, 15.452], [4.035, 0.64, 17.842], [5.612, 4.304, 11.233], [9.671, 2.872, 15.984], [5.919, 6.508, 13.755], [5.795, 10.286, 14.05]]}, "structure_after_r2SCAN": {"cell_angstrom": [10.5, 10.5, 29.0], "elements": "O O Si O O Si O O O O Si Si O Si O O Si Si Si O Si O O O Si Si O O O O Si Si O O O O Si O O O O O Si O Si Si O Si O O O O Si O O O O O O O O Si O Si Si Si O O Si O O O O O Hf O O O O O O Hf Hf Hf Hf O Hf Hf O O O O O O O Hf O Hf O O O O O O Hf O Hf Hf O O Hf O Hf O O O O O Hf Hf Hf O O Hf O O O Hf O O O Hf Hf O O Hf O O O O Hf Hf O O Ga O Ba O O O Ga Ga Ga O Ga O Ga O O O O O Ba", "tags": "1001110011011110011100101001010001101000000101000011000101100111111101012112212121111221111122222121122112221122212211111111222211122122121122221111111111111111111", "positions_angstrom": [[10.062, 6.87, 13.289], [4.109, 6.675, 7.514], [1.584, 4.051, 8.037], [7.786, 8.117, 13.635], [6.919, 8.174, 18.604], [0.767, 5.828, 13.257], [2.352, 7.379, 5.76], [8.678, 5.124, 7.654], [4.027, 1.57, 10.432], [8.795, 3.638, 9.756], [1.629, 8.667, 6.481], [-0.309, 8.164, 16.393], [7.057, 6.378, 11.394], [1.295, 9.071, 9.567], [4.614, 6.873, 10.632], [1.655, 8.47, 8.107], [7.398, 9.168, 8.57], [2.099, 8.102, 12.326], [9.101, 10.112, 10.673], [8.608, 1.107, 17.792], [3.836, 0.393, 6.339], [2.869, 3.189, 7.569], [0.707, 4.975, 11.9], [0.127, 3.354, 7.873], [1.428, 3.757, 11.152], [7.943, 5.652, 6.29], [7.91, 9.407, 5.47], [10.259, 9.408, 9.801], [6.96, 10.434, 7.65], [1.71, 8.018, 10.745], [5.672, 6.67, 7.933], [6.789, 10.482, 6.029], [5.194, 10.15, 5.789], [2.088, 10.482, 9.702], [3.602, 8.697, 12.33], [5.534, 3.272, 6.695], [6.757, 7.384, 12.668], [0.074, 8.82, 5.993], [6.182, 8.06, 8.629], [6.534, 6.389, 6.602], [7.602, 4.289, 5.418], [2.514, 9.981, 6.087], [3.943, 3.288, 6.339], [4.464, 9.515, 9.963], [9.007, 8.393, 6.196], [4.655, 8.418, 11.111], [3.984, 0.674, 7.944], [2.973, 6.073, 6.508], [8.116, 2.613, 7.32], [3.692, 1.853, 5.585], [0.305, 2.585, 11.204], [1.789, 4.212, 9.648], [9.042, 3.619, 8.168], [3.614, 4.779, 5.685], [7.008, 1.477, 5.384], [3.162, 0.848, 12.905], [8.846, 6.849, 5.643], [0.78, 4.863, 14.562], [8.239, 2.831, 12.176], [8.65, 8.45, 7.794], [5.913, 5.393, 8.902], [3.65, 0.333, 9.478], [9.251, 9.964, 12.248], [9.207, 2.574, 10.914], [3.785, 2.013, 11.977], [5.797, 5.719, 10.517], [9.511, 6.704, 16.156], [2.761, 3.279, 11.97], [7.038, 2.917, 6.154], [7.734, 9.465, 10.088], [1.665, 5.462, 7.259], [6.021, 8.687, 11.944], [-0.376, 6.543, 23.438], [7.731, 1.174, 14.927], [0.206, 4.779, 19.22], [7.265, 8.284, 21.43], [4.544, 1.289, 21.625], [4.378, 6.598, 19.822], [7.309, 3.032, 23.384], [1.298, 6.629, 19.203], [-0.381, 3.043, 23.444], [2.775, 6.407, 17.363], [0.155, 8.217, 19.644], [7.996, 6.624, 17.857], [5.029, 4.633, 19.461], [-0.383, 10.046, 23.445], [6.017, 4.784, 23.011], [5.015, 8.469, 19.34], [3.734, 5.908, 15.71], [9.022, 3.015, 19.727], [1.166, 5.043, 17.252], [0.935, 2.944, 18.987], [7.265, 4.782, 21.426], [7.309, 10.029, 23.39], [4.544, 4.789, 21.621], [0.767, 8.294, 23.016], [9.794, 1.291, 21.628], [2.408, 9.988, 17.376], [2.015, 8.3, 21.429], [0.646, 0.887, 17.145], [9.412, 8.518, 17.819], [7.265, 1.281, 21.432], [4.544, 8.292, 21.623], [0.546, 1.356, 14.414], [9.643, 1.016, 15.676], [9.792, 8.294, 21.629], [3.429, 3.039, 21.91], [6.015, 8.284, 23.014], [2.149, 6.696, 13.104], [6.562, 3.678, 16.427], [0.765, 1.294, 23.019], [7.314, 6.528, 23.384], [8.68, 3.038, 21.913], [3.714, 8.317, 17.773], [4.868, 3.037, 23.438], [2.06, 10.045, 23.389], [3.755, 3.059, 19.902], [2.77, 10.304, 15.477], [5.648, 5.537, 15.219], [4.658, 1.318, 19.354], [7.726, 3.294, 18.105], [3.82, 4.826, 17.971], [6.736, 6.619, 16.343], [-0.116, 1.24, 19.064], [2.015, 4.792, 21.425], [2.065, 6.544, 23.38], [2.062, 3.047, 23.387], [8.682, 6.538, 21.912], [9.232, 6.61, 19.756], [3.774, 9.99, 19.867], [6.092, 2.759, 19.066], [8.678, 10.041, 21.916], [6.014, 1.284, 23.016], [1.085, 9.934, 19.114], [4.872, 6.537, 23.435], [3.432, 6.54, 21.907], [6.858, 5.16, 18.696], [9.794, 4.788, 21.627], [1.276, 8.12, 16.74], [9.1, 10.018, 19.862], [0.77, 4.791, 23.014], [3.428, 10.041, 21.914], [4.867, 10.037, 23.442], [2.015, 1.298, 21.432], [-0.303, 4.916, 16.034], [1.147, 9.139, 13.159], [2.423, 2.954, 16.257], [5.248, 2.132, 12.712], [8.952, 1.145, 10.233], [9.21, 4.813, 17.8], [7.794, 9.937, 18.577], [7.565, 2.992, 15.017], [1.83, 10.674, 13.921], [6.059, 10.42, 18.861], [6.524, 3.414, 12.275], [6.717, 4.204, 13.948], [9.565, 8.602, 13.405], [9.779, 9.32, 15.298], [3.552, 1.105, 17.738], [5.454, 4.321, 11.18], [9.303, 3.168, 15.854], [5.657, 6.692, 13.643], [5.56, 10.275, 14.029]]}, "run_times": ["melt and quench of 2 cells with the learned potential PET-MAD, 64 runs (163 atoms): 2,168 to 7,586 s each on 4 vCPUs (AMD EPYC, Intel Xeon).", "r²SCAN relaxation, 128 runs (163 atoms): 116 to 710 s each on 16 vCPUs (AMD EPYC, Intel Xeon).", "HSE06 single point, 4 runs (163 atoms): 454 to 679 s each on 16 vCPUs (AMD EPYC)."]}